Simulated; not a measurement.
{"formula": "Cs3KTh2Se6", "space_group": "C2/m", "property": "Bader charges", "method": {"name": "r²SCAN+rVV10, with Bader's analysis of the density", "program": "our DFT code", "known_error": "In our tests on over 100 crystals, our DFT code's and VASP's mean charges of an element differed by 0.01 e in the median, and by about 0.3 e at most, in perchlorates, where our DFT code's match a calculation with all the electrons."}, "notes": ["A Bader charge is not an oxidation state: in a salt it's usually smaller, and in an alloy it also counts how the atoms share the space.", "Our own script averages the atoms' charges, and gives any maximum of the density on a bond between two like atoms of a non-metal or metalloid to those atoms.", "The values leave out spin–orbit coupling.", "The remaining notes are on the crystal's structure and ground state.", "The gap in r²SCAN+rVV10 is typically 20 to 30% too narrow, by our tests."], "structure": {"cell": {"a": 20.994, "b": 4.421, "c": 9.836, "beta": 108.66}, "sites": [["Cs", "2a", 0, 0, 0], ["Cs", "4i", 0.3475, 0, 0.6724], ["K", "2c", 0, 0, 0.5], ["Th", "4i", 0.3338, 0, 0.1718], ["Se", "4i", 0.1728, 0, 0.6371], ["Se", "4i", 0.1813, 0, 0.0443], ["Se", "4i", 0.4715, 0, 0.2472]], "relaxed_in": "r²SCAN+rVV10", "starting_structure": "a calculated one from the Alexandria database"}, "values": {"mean_charges_e": {"Cs": 0.78, "K": 0.79, "Th": 2.24, "Se": -1.27}, "mean_basin_volumes_Å3": {"Cs": 39.5, "K": 21.6, "Th": 22.9, "Se": 41.1}}, "ground_state": {"method": "r²SCAN+rVV10", "program": "our DFT code", "energy_above_hull_meV_per_atom": 14, "magnetic_order": "none"}, "run_times": {"this_property": ["Our DFT code, r²SCAN+rVV10 single point with Bader charges (12 atoms, 96 k-points): 23 s on 16 vCPUs (Intel Xeon)."]}}